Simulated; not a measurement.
{"formula": "Co0.733Ru0.267Ga", "space_group": "Pm-3m", "property": "random alloy", "of": {"alloy": "Co1-xRuxGa", "x": 0.267}, "method": {"name": "r²SCAN on a special quasirandom cell of 60 atoms, at 0 K and without the entropy of mixing", "program": "The DFT code, and icet 4.0 for the arrangement", "known_error": "We have no test on such alloys, and in our tests on eight alloys of two metals, the mixing energy missed the measured or fitted one by 17 meV per atom on average, and by 48 in Cu–Au."}, "notes": ["The cell's spins were started in the antiferromagnetic order that was found for CoGa. No other start was tried, so a lower state may exist, and a real alloy's spins may be disordered. The mixing energy is taken from each end member's own lowest state, which for RuGa has no moments.", "In our tests on metals, r²SCAN made strong magnets' moments 14% too large on average, and gave moments to many that have no magnetic order, which can also shift a mixing energy.", "The distances are means over each shared site's 8 nearest atoms.", "The formation energy is relative to ferromagnetic fcc Co (lower in r²SCAN than its usual form), hcp Ru and α-Ga.", "r²SCAN puts the magnetic metals Cr, Fe and Co too low in energy beside many of their compounds, so one that has been made can seem unstable, most of all where that element is among its competing phases. In our tests, the formation energies of CoSb, Co₂P, Zr₂Co, HfCo₂, FeGe, FeSi and Cr₃Si lay about 0.1 to 0.2 eV per atom above measured ones, but those of Pt's alloys with Cr or Fe (CrPt₃, FePt, FePt₃ and Fe₃Pt) lay about as far below."], "structure": {"cell": {"a": 2.897}, "sites": [[{"Co": 0.733, "Ru": 0.267}, "1a", 0, 0, 0], ["Ga", "1b", 0.5, 0.5, 0.5]], "relaxed_in": "r²SCAN", "starting_structure": "one between the relaxed CoGa and RuGa, both begun in the structure of CoGa, which is a measured one from the Crystallography Open Database"}, "values": {"mixing_energy_meV_per_atom": 1.7, "interaction_parameter_eV_per_shared_site": 0.017, "formation_energy_eV_per_atom": -0.223, "net_spin_moment_μB_per_atom": null, "mean_sizes_of_spin_moments_in_atomic_spheres_μB": {"Co": 0.5}, "density_g_per_cm3": 9.55, "volume_Å3_per_atom": 12.16, "volume_above_vegards_law_percent": 0.3, "mean_nearest_neighbour_distances_Å": {"Co–Ga": 2.5, "Ru–Ga": 2.54}}, "ground_state": {"method": "r²SCAN", "program": "dft", "energy_above_hull_meV_per_atom": 40}, "notes_on_the_results": {"notes": ["Among measured and predicted phases the hull is of CoGa (Pm-3m), RuGa2 (Fddd) and Co, and lies 38 meV per atom below the end members in this structure, from which the mixing energy is taken.", "The mixing energy takes the end members on the cell's own k-points, and would be 1.5 meV per atom with them on their usual meshes. In our tests on small cells of metals, the k-points left errors of up to 4 meV per atom in the mixing energy.", "Of its spins, 4 of the 19 on Co ended reversed.", "The cell's net moment of 0.01 μB per atom doesn't count as a value, since it depends on how this one arrangement shares the atoms between the two directions of spin.", "The structure is the supercell's average, in CoGa's symmetry, and the atoms lie up to 0.07 Å from its sites. A learned potential took the relaxation's first steps, and DFT finished it."]}, "run_times": {"this_property": ["r²SCAN single point, 8 runs: from 3 s (2 atoms, 500 k-points, spin-polarised) to 40 s (8 atoms, 864 k-points, spin-polarised, light settings) on 4 vCPUs, summing to 88 s.", "r²SCAN relaxation, 6 runs (spin-polarised): from 5 s (2 atoms, 3,456 k-points, 5 steps) to 57 s (4 atoms, 4,320 k-points, 5 steps) on 4 vCPUs, summing to 2.3 min.", "r²SCAN single point with band energies (4 atoms, 4,536 k-points, bands at 369 k-points, spin-polarised): 20 s on 16 vCPUs (Intel Xeon).", "The learned potential PET-MAD, first guess at the structure, which DFT may not use (2 atoms): 13 s on 4 vCPUs (AMD EPYC).", "r²SCAN single point, 11 runs: from 3 s (2 atoms, 2,916 k-points, light settings) to 25 s (2 atoms, 4,320 k-points) on 4 vCPUs (AMD EPYC), summing to 78 s.", "r²SCAN single point, 2 runs (spin-polarised): 27 s (4 atoms, 2,160 k-points) and 24 min (60 atoms, 144 k-points) on 16 vCPUs (AMD EPYC).", "r²SCAN relaxation, 4 runs (2 atoms): from 6 s (3,456 k-points, 2 steps) to 20 s (8,788 k-points, spin-polarised, 4 steps) on 4 vCPUs (AMD EPYC), summing to 54 s.", "r²SCAN relaxation (60 atoms, 60 k-points, spin-polarised, 3 steps): 15 min on 16 vCPUs (AMD EPYC).", "r²SCAN single point with band energies (2 atoms, 1,458 k-points, bands at 288 k-points): 5 s on 4 vCPUs (AMD EPYC).", "The learned potential PET-OMat, relaxations of the shaken end members, with the choice of their supercell (60 atoms): 16 s on 4 vCPUs (AMD EPYC).", "icet and the learned potential PET-OMat, search for a special quasirandom structure, and its relaxation to start DFT from (60 atoms): 20 s on 4 vCPUs (AMD EPYC).", "r²SCAN relaxation, unconverged (60 atoms, 60 k-points, spin-polarised, 6 steps): 55 min on 16 vCPUs (AMD EPYC).", "Together these used 26 vCPU-hours.", "Its runs, timed or not, include those on its pure end members."]}}